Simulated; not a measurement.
{"formula": "Tl2SnF6", "space_group": "P-3m1", "property": "Seebeck coefficient against doping and temperature", "of": {"carriers": "holes"}, "method": {"name": "Boltzmann equation at a constant relaxation time, on r²SCAN's bands with spin–orbit coupling", "program": "Our DFT code and BoltzTraP2 26.3.1", "known_error": "In our only tests with gaps over 1 eV in r²SCAN, on three oxides and TiCoSb, whose gaps reach 2.2 eV, it fell short of all 14 measured coefficients, typically by a third."}, "notes": ["BoltzTraP2 interpolated the bands from 215 k-points that symmetry leaves distinct, and misses further points near the edges by about 2 meV.", "Each mass is that of one parabolic band with as many holes and the same conductivity or Seebeck coefficient.", "The values without an axis are for grains of all orientations side by side.", "While one sign of carrier conducts, the coefficient depends on how the relaxation time changes with energy, and not on its length. The second set of values has scattering in proportion to the density of states, which in doped crystals missed measurements by more, nearly always falling short, and sometimes had the wrong sign.", "Doping only moves the Fermi level in the static crystal's bands, which is crude at 10²¹ per cm³. Phonon drag and polarons are left out, and whether the crystal can be so doped or so heated isn't calculated.", "The remaining notes are on the crystal's structure and ground state.", "Without spin–orbit coupling, the gap in r²SCAN of a halide of Tl or Pb is typically about 10% too narrow.", "With spin–orbit coupling a gap in r²SCAN is usually too narrow, so it needn't be nearer the real one than the gap without."], "caution": "Some of these results are doubtful; see the notes after them.", "values": {"net_doping_per_cm3": [1e+18, 1e+19, 1e+20, 1e+21], "seebeck_coefficient_microvolt_per_K": {"300 K": [822, 624, 425, 225], "600 K": [863, 665, 466, 266], "900 K": [882, 684, 486, 286]}, "seebeck_coefficient_with_scattering_by_density_of_states_microvolt_per_K": {"300 K": [837, 639, 441, 241], "600 K": [889, 690, 492, 293], "900 K": [918, 720, 522, 322]}, "seebeck_coefficient_by_axis_microvolt_per_K": {"a": {"300 K": [823, 625, 426, 226], "600 K": [864, 665, 467, 267], "900 K": [882, 684, 485, 285]}, "c": {"300 K": [805, 607, 408, 208], "600 K": [856, 657, 459, 260], "900 K": [888, 690, 491, 293]}}, "conductivity_over_relaxation_time_1e18_per_ohm_m_s": {"300 K": [0.0091, 0.091, 0.91, 9.0], "600 K": [0.0084, 0.084, 0.84, 8.3], "900 K": [0.0079, 0.079, 0.79, 7.8]}, "conductivity_over_relaxation_time_by_axis_1e18_per_ohm_m_s": {"a": {"300 K": [0.013, 0.13, 1.3, 13], "600 K": [0.012, 0.12, 1.2, 12], "900 K": [0.011, 0.11, 1.1, 11]}, "c": {"300 K": [0.0016, 0.016, 0.16, 1.5], "600 K": [0.0013, 0.013, 0.13, 1.3], "900 K": [0.0012, 0.012, 0.12, 1.2]}}, "fermi_level_below_the_valence_band_top_eV": {"300 K": [-0.2, -0.14, -0.08, -0.01], "600 K": [-0.43, -0.31, -0.19, -0.07], "900 K": [-0.67, -0.49, -0.31, -0.13]}, "conductivity_mass_in_electron_masses": {"300 K": [3.1, 3.1, 3.1, 3.1], "600 K": [3.3, 3.3, 3.3, 3.4], "900 K": [3.6, 3.6, 3.6, 3.6]}, "seebeck_mass_in_electron_masses": {"300 K": [13, 13, 13, 12], "600 K": [8.8, 8.8, 8.7, 8.4], "900 K": [6.8, 6.8, 6.8, 6.5]}, "highest_power_factor_over_relaxation_time_1e10_W_per_m_K2_s": {"300 K": 45, "600 K": 59, "900 K": 64}, "doping_at_that_power_factor_per_cm3": {"300 K": 1e+21, "600 K": 1e+21, "900 K": 1e+21}, "seebeck_coefficient_at_that_power_factor_microvolt_per_K": {"300 K": 225, "600 K": 266, "900 K": 286}, "gap_of_these_bands_eV": 4.64}, "structure": {"cell": {"a": 6.042, "c": 4.798}, "sites": [["Tl", "2d", "1/3", "2/3", 0.3124], ["Sn", "1a", 0, 0, 0], ["F", "6i", 0.1574, 0.8426, 0.7715]], "relaxed_in": "r²SCAN", "starting_structure": "a calculated one from the Materials Project"}, "ground_state": {"method": "r²SCAN", "program": "our DFT code", "energy_above_hull_meV_per_atom": 0, "magnetic_order": "none"}, "repeats": [{"of": "Boltzmann transport at a constant relaxation time", "report": ["It rests on VASP's bands in r²SCAN, with spin–orbit coupling. Only the bands were repeated. Any amount by which they were moved apart is set by the first code's gaps, and is unchecked. The interpolation, the sums and what is assumed of the scattering are the same for both codes.", "The bands then have a gap of 4.68 eV.", "At the same dopings, the Seebeck coefficients in μV/K are 822, 624, 425 and 225 at 300 K; 863, 665, 466 and 266 at 600 K; 882, 684, 486 and 286 at 900 K.", "The doped conductivities over the relaxation time, in 10¹⁸/(Ω m s), are 0.0091, 0.091, 0.91 and 9.0 at 300 K; 0.0084, 0.084, 0.84 and 8.3 at 600 K; 0.0079, 0.079, 0.79 and 7.8 at 900 K."], "run_times": {"this_calculation": ["BoltzTraP2, band interpolation and Boltzmann transport (9 atoms, 4 bands, 220 irreducible k-points): 5 s on 4 vCPUs (Intel Xeon).", "BoltzTraP2, band interpolation and search for valleys (9 atoms, 4 bands, 220 irreducible k-points): 3 s on 4 vCPUs (Intel Xeon)."]}}], "notes_on_the_results": {"notes": ["The bands have a gap of 4.64 eV, against a gap of 4.79 eV without spin–orbit coupling.", "Within 0.3 eV of their top, the valence bands have maxima at H (one valley) and at H (2 valleys, 0.02 eV lower). Valleys with a barrier of under 15 meV between them count as one.", "The highest power factor is sought among the dopings of 10¹⁷ to 10²¹ per cm³ that give the coefficient the carriers' own sign, and leave the Fermi level within 0.5 eV of the gap. At 300, 600 and 900 K it is still rising at one of those limits.", "The remaining notes are on the crystal's structure and ground state.", "Learned potentials relaxed some other structures of this formula and put them higher, and DFT didn't calculate them, so one may still be lower."]}, "run_times": {"this_property": ["Our DFT code, r²SCAN+SOC single point with band energies, 3 runs (9 atoms, 80 k-points): from 7 s (bands at 37 k-points) to 20 s (bands at 153 k-points) on 16 vCPUs (AMD EPYC), summing to 35 s.", "BoltzTraP2, band interpolation and Boltzmann transport (9 atoms, 4 bands, 215 irreducible k-points): 5 s on 4 vCPUs (Intel Xeon).", "BoltzTraP2, band interpolation and search for valleys (9 atoms, 4 bands, 215 irreducible k-points): 3 s on 4 vCPUs (Intel Xeon).", "Together these used 9.9 vCPU-minutes."]}}